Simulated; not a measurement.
{"series": "Ions by the loss of Cp from HfCpMeₙ, in the gas", "what_changes": "the number of Me ligands, n", "about": "These values are gathered from the members' own records, and the series may have further members that aren't given here. A pair of members is compared in the methods that have both. The methods disagree on it if two put it in opposite orders, each by more than any stated margin, and it's otherwise too close to tell if one is within that margin. Signs are counted likewise. A percentage is null where the mean size is within the margin. Agreement between methods doesn't show that they're right.", "quantities": [{"quantity": "the threshold at 0 K of dissociative attachment, with the electron on what is lost, in eV", "methods_and_checks": ["A threshold is the least energy that an electron has to bring for the parts at rest, with no barrier or resonance calculated, and a negative one means that the step gives out energy. Single points in PySCF, in a triple-zeta basis with diffuse functions (quadruple zeta for CCSD(T)), on ωB97X-D3(BJ) structures, with a shared spin–orbit shift and, unless the value is vertical, zero-point energy. A member may never have been made. Each ion has the lowest form that any start reached. Other isomers weren't searched for, and may lie lower. Thresholds of attachment aren't checked against measurements."], "members": [{"member": "e⁻ + HfCp → Hf + Cp⁻", "note": "In the reference determinant of CCSD(T), HfCp is a mixture of spins (⟨S²⟩ is 0.97, against 0.75 for a pure doublet), which makes CCSD(T) and B2GP-PLYP-D3(BJ) less sure. One determinant may give only part of the spin–orbit lowering of the free Hf, so thresholds that produce it may be too high.", "ωB97M-V": 2.42, "PBE0-D3(BJ)": 2.54, "r²SCAN-D4": 2.57, "B2GP-PLYP-D3(BJ)": 2.48, "CCSD(T)": 2.56}, {"member": "e⁻ + HfCpMe → HfMe + Cp⁻", "note": "In ωB97M-V, HfCpMe is a mixture of spins (⟨S²⟩ is 0.41, against 0.00 for a pure singlet), and no energy is corrected for that.", "ωB97M-V": 2.58, "PBE0-D3(BJ)": 2.65, "r²SCAN-D4": 2.67, "B2GP-PLYP-D3(BJ)": 2.63, "CCSD(T)": 2.53}, {"member": "e⁻ + HfCpMe2 → HfMe2 + Cp⁻", "ωB97M-V": 2.65, "PBE0-D3(BJ)": 2.7, "r²SCAN-D4": 2.73, "B2GP-PLYP-D3(BJ)": 2.74, "CCSD(T)": 2.57}, {"member": "e⁻ + HfCpMe3 → HfMe3 + Cp⁻", "ωB97M-V": 3.01, "PBE0-D3(BJ)": 2.84, "r²SCAN-D4": 2.79, "B2GP-PLYP-D3(BJ)": 3.05}], "agreement": {"margin": 0.05, "all methods": {"on_each_member's_sign": {"agree": 4, "disagree": 0}, "on_each_pair's_order": {"agree": 3, "disagree": 0, "too_close_to_tell": 3}}, "PBE0-D3(BJ) against ωB97M-V": {"on_each_member's_sign": {"agree": 4, "disagree": 0}, "on_each_pair's_order": {"agree": 5, "disagree": 0, "too_close_to_tell": 1}, "mean_difference": 0.0175, "mean_absolute_difference_as_percent_of_the_mean_size": 3.8, "mean_absolute_difference_in_changes_between_members_as_percent_of_their_mean_size": 48.4}, "r²SCAN-D4 against ωB97M-V": {"on_each_member's_sign": {"agree": 4, "disagree": 0}, "on_each_pair's_order": {"agree": 6, "disagree": 0}, "mean_difference": 0.025, "mean_absolute_difference_as_percent_of_the_mean_size": 5.1, "mean_absolute_difference_in_changes_between_members_as_percent_of_their_mean_size": 60.9}, "B2GP-PLYP-D3(BJ) against ωB97M-V": {"on_each_member's_sign": {"agree": 4, "disagree": 0}, "on_each_pair's_order": {"agree": 6, "disagree": 0}, "mean_difference": 0.06, "mean_absolute_difference_as_percent_of_the_mean_size": 2.3, "mean_absolute_difference_in_changes_between_members_as_percent_of_their_mean_size": 8.7}, "CCSD(T) against ωB97M-V": {"on_each_member's_sign": {"agree": 3, "disagree": 0}, "on_each_pair's_order": {"agree": 0, "disagree": 0, "too_close_to_tell": 3}, "mean_difference": 0.00333, "mean_absolute_difference_as_percent_of_the_mean_size": 3.5, "mean_absolute_difference_in_changes_between_members_as_percent_of_their_mean_size": 95.7}}}, {"quantity": "the threshold at 0 K of dissociative ionisation, in eV", "methods_and_checks": ["A threshold is the least energy that an electron has to bring for the parts at rest, with no barrier or resonance calculated, and a negative one means that the step gives out energy. Single points in PySCF, in a triple-zeta basis with diffuse functions (quadruple zeta for CCSD(T)), on ωB97X-D3(BJ) structures, with a shared spin–orbit shift and, unless the value is vertical, zero-point energy. A member may never have been made. Each ion has the lowest form that any start reached. Other isomers weren't searched for, and may lie lower. The check that follows covers only the members that are marked as within it. On 16 measured thresholds of dissociative ionisation (of halomethanes, three hydrides and three carbonyls), ωB97M-V is off by a mean of 0.25 eV (2.1%), which passes the limit of 3% that was set beforehand, as do its trends."], "members": [{"member": "e⁻ + HfCp → Hf⁺ + Cp + 2 e⁻", "note": "In the reference determinant of CCSD(T), HfCp is a mixture of spins (⟨S²⟩ is 0.97, against 0.75 for a pure doublet), which makes CCSD(T) and B2GP-PLYP-D3(BJ) less sure. In ωB97M-V, Hf⁺ is a mixture of spins (⟨S²⟩ is 0.91, against 0.75 for a pure doublet), and no energy is corrected for that. Its own record has more doubts.", "ωB97M-V": 10.66, "PBE0-D3(BJ)": 10.84, "r²SCAN-D4": 10.8, "B2GP-PLYP-D3(BJ)": 10.81, "CCSD(T)": 10.8}, {"member": "e⁻ + HfCpMe → HfMe⁺ + Cp + 2 e⁻", "note": "In ωB97M-V, HfCpMe is a mixture of spins (⟨S²⟩ is 0.41, against 0.00 for a pure singlet), and no energy is corrected for that. In ωB97M-V, HfMe⁺ is a mixture of spins (⟨S²⟩ is 0.33, against 0.00 for a pure singlet), and no energy is corrected for that.", "ωB97M-V": 10.74, "PBE0-D3(BJ)": 10.72, "r²SCAN-D4": 10.67, "B2GP-PLYP-D3(BJ)": 10.84, "CCSD(T)": 10.82}, {"member": "e⁻ + HfCpMe2 → HfMe2⁺ + Cp + 2 e⁻", "ωB97M-V": 10.88, "PBE0-D3(BJ)": 10.7, "r²SCAN-D4": 10.65, "B2GP-PLYP-D3(BJ)": 10.91, "CCSD(T)": 10.98}, {"member": "e⁻ + HfCpMe3 → HfMe3⁺ + Cp + 2 e⁻", "ωB97M-V": 10.98, "PBE0-D3(BJ)": 10.75, "r²SCAN-D4": 10.67, "B2GP-PLYP-D3(BJ)": 11.07}], "agreement": {"margin": 0.05, "all methods": {"on_each_member's_sign": {"agree": 4, "disagree": 0}, "on_each_pair's_order": {"agree": 0, "disagree": 3, "too_close_to_tell": 3}}, "PBE0-D3(BJ) against ωB97M-V": {"on_each_member's_sign": {"agree": 4, "disagree": 0}, "on_each_pair's_order": {"agree": 0, "disagree": 3, "too_close_to_tell": 3}, "mean_difference": -0.0625, "mean_absolute_difference_as_percent_of_the_mean_size": 1.4, "mean_absolute_difference_in_changes_between_members_as_percent_of_their_mean_size": 126.4}, "r²SCAN-D4 against ωB97M-V": {"on_each_member's_sign": {"agree": 4, "disagree": 0}, "on_each_pair's_order": {"agree": 0, "disagree": 3, "too_close_to_tell": 3}, "mean_difference": -0.118, "mean_absolute_difference_as_percent_of_the_mean_size": 1.7, "mean_absolute_difference_in_changes_between_members_as_percent_of_their_mean_size": 137.3}, "B2GP-PLYP-D3(BJ) against ωB97M-V": {"on_each_member's_sign": {"agree": 4, "disagree": 0}, "on_each_pair's_order": {"agree": 5, "disagree": 0, "too_close_to_tell": 1}, "mean_difference": 0.0925, "mean_absolute_difference_as_percent_of_the_mean_size": 0.9, "mean_absolute_difference_in_changes_between_members_as_percent_of_their_mean_size": 33.6}, "CCSD(T) against ωB97M-V": {"on_each_member's_sign": {"agree": 3, "disagree": 0}, "on_each_pair's_order": {"agree": 2, "disagree": 0, "too_close_to_tell": 1}, "mean_difference": 0.107, "mean_absolute_difference_as_percent_of_the_mean_size": 1.0, "mean_absolute_difference_in_changes_between_members_as_percent_of_their_mean_size": 27.3}}}, {"quantity": "the threshold at 0 K of dissociative attachment, with the electron on what remains, in eV", "methods_and_checks": ["A threshold is the least energy that an electron has to bring for the parts at rest, with no barrier or resonance calculated, and a negative one means that the step gives out energy. Single points in PySCF, in a triple-zeta basis with diffuse functions (quadruple zeta for CCSD(T)), on ωB97X-D3(BJ) structures, with a shared spin–orbit shift and, unless the value is vertical, zero-point energy. A member may never have been made. Each ion has the lowest form that any start reached. Other isomers weren't searched for, and may lie lower. Thresholds of attachment aren't checked against measurements."], "members": [{"member": "e⁻ + HfCpMe → HfMe⁻ + Cp", "note": "In ωB97M-V, HfCpMe is a mixture of spins (⟨S²⟩ is 0.41, against 0.00 for a pure singlet), and no energy is corrected for that.", "ωB97M-V": 4.39, "PBE0-D3(BJ)": 4.17, "r²SCAN-D4": 4.07, "B2GP-PLYP-D3(BJ)": 4.44, "CCSD(T)": 4.23}, {"member": "e⁻ + HfCpMe2 → HfMe2⁻ + Cp", "ωB97M-V": 4.11, "PBE0-D3(BJ)": 4.04, "r²SCAN-D4": 4.0, "B2GP-PLYP-D3(BJ)": 4.22, "CCSD(T)": 3.99}, {"member": "e⁻ + HfCpMe3 → HfMe3⁻ + Cp", "ωB97M-V": 4.38, "PBE0-D3(BJ)": 4.19, "r²SCAN-D4": 4.13, "B2GP-PLYP-D3(BJ)": 4.36}], "agreement": {"margin": 0.05, "all methods": {"on_each_member's_sign": {"agree": 3, "disagree": 0}, "on_each_pair's_order": {"agree": 2, "disagree": 1}}, "PBE0-D3(BJ) against ωB97M-V": {"on_each_member's_sign": {"agree": 3, "disagree": 0}, "on_each_pair's_order": {"agree": 2, "disagree": 0, "too_close_to_tell": 1}, "mean_difference": -0.16, "mean_absolute_difference_as_percent_of_the_mean_size": 3.7, "mean_absolute_difference_in_changes_between_members_as_percent_of_their_mean_size": 53.6}, "r²SCAN-D4 against ωB97M-V": {"on_each_member's_sign": {"agree": 3, "disagree": 0}, "on_each_pair's_order": {"agree": 2, "disagree": 0, "too_close_to_tell": 1}, "mean_difference": -0.227, "mean_absolute_difference_as_percent_of_the_mean_size": 5.3, "mean_absolute_difference_in_changes_between_members_as_percent_of_their_mean_size": 75.0}, "B2GP-PLYP-D3(BJ) against ωB97M-V": {"on_each_member's_sign": {"agree": 3, "disagree": 0}, "on_each_pair's_order": {"agree": 2, "disagree": 0, "too_close_to_tell": 1}, "mean_difference": 0.0467, "mean_absolute_difference_as_percent_of_the_mean_size": 1.4, "mean_absolute_difference_in_changes_between_members_as_percent_of_their_mean_size": 46.4}, "CCSD(T) against ωB97M-V": {"on_each_member's_sign": {"agree": 2, "disagree": 0}, "on_each_pair's_order": {"agree": 1, "disagree": 0}, "mean_difference": -0.14, "mean_absolute_difference_as_percent_of_the_mean_size": 3.3, "mean_absolute_difference_in_changes_between_members_as_percent_of_their_mean_size": 14.3}}}]}